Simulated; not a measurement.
{"material": "TiGe₂ on BP(001)", "family": "semiconductors under one contact", "design": {"semiconductor": "BP", "face": "(001)", "contact": "TiGe2"}, "name": "TiGe₂ on BP(001)", "semiconductor": "BP", "semiconductor_face": "(001)", "contact": "TiGe2", "contact_structure": "C54", "contact_space_group": "Fddd", "spin": "none, so any magnetic order is left out", "terminating_element": null, "segregated_element": null, "method": "Periodic cells of alternating semiconductor and contact, each with two interfaces and its own orientation of the contact, which takes the strain. The learned potential PET-MAD chose each cell's endings and arrangement. Our DFT code then relaxed all but the semiconductor's middle in r²SCAN (PAW, 480 eV). A barrier joins r²SCAN's Fermi level to the bulk's HSE06 band edges through the electrostatic potential in that middle, with spin–orbit coupling in the valence edge. It and the interface energy are means of the cell's two interfaces. The interface energy is against the bulk semiconductor and the strained contact, whose strain energy is the learned potential's, at the chemical potentials given, which are in the middle of any range that is left free, and against the pure element for any added atoms. That with no reservoir has each cell at the potentials that favour it least, of those that the two crystals allow. A relaxation has settled once its forces are under 0.12 eV/Å and the next step promises under 0.03 eV, or once they are under 0.35 eV/Å and two steps have gained under 0.03 eV.", "check_against_measurements": {"summary": "The calculated electron barriers were compared with 84 published values, for cleanly laid metals and a few silicides on 16 semiconductors, and their difference between two semiconductors under one contact was 0.42 eV off (root mean square), or 0.38 eV without two partly finished cases. Diamond, SiC, GaN and ZnO were then set aside, as their barriers had been 0.6 to 1.2 eV off in separate checks of changing the contact, and on the other eleven it was 0.30 eV off, against 0.58 eV for predicting none, with barriers that were 0.16 eV too low on average, and nearly 0.4 eV on ZnS, ZnTe and CdTe. The difference between two contacts on one III–V crystal was worse than predicting none, and so was that between two nitrides or other such compounds on Si or Ge. On Ge, counting a later comparison, six of the seven contacts that were calculated under 0.35 eV measure 0.49 to 0.60. The ordered alloys, InAs, GaSb, AlSb, AlP, BP, BAs, BeTe, CdSe, the polar faces of CdS, compound contacts on any of these but Si and Ge, hole barriers, interface energies and the effect of changing the face are unchecked.", "properties": {"electron barrier": {"bar": "missed, with an error in a change of 0.42 eV, against a bar of 0.40 and 1.50 for predicting no change, once two partly finished cases are counted", "least_change_taken_as_resolved": "0.45 eV"}}, "failed": {"a barrier's change between two contacts on one III–V crystal": "an error in a change of 0.22 eV, against a bar of 0.40 and 0.17 for predicting no change", "a barrier's change between two nitrides or other such compounds on Si or Ge": "an error in a change of 0.36 eV, against a bar of 0.40 and 0.26 for predicting no change"}}, "notes": ["every interface is clean and at 0 K; the search lets the outer 3 to 4 Å of each crystal mix, which for a reactive metal can take up most or all of the contact, as that may be only 11 Å thick", "the search is short and can miss the lowest arrangement, and the barriers have no image lowering or band bending", "the k-mesh is shifted to leave out the zone's centre, so states at a band's very edge aren't sampled; a negative barrier means that the Fermi level lies in the band, and its size is rough", "VASP supplied the band edges' small steps from the k-mesh to the true extrema, and the spin–orbit shift"], "caution": "Some of these results are doubtful; see the notes after them.", "electron_barrier_eV": 1.0, "hole_barrier_eV": 0.95, "hse06_band_gap_eV": 1.95, "interface_energy_J_per_m2": 1.2, "interface_energy_with_no_reservoir_J_per_m2": 2.02, "values_are": "means over the cells", "cells_without_a_result": 0, "barrier_standard_error_eV": 0.19, "barrier_standard_error_is": "from these cells' scatter", "chemical_potentials_against_the_elements_eV": {"B": -0.48, "P": -0.48, "Ti": -0.6, "Ge": -0.3}, "cells": [{"contact_face": "(011)", "contact_strains_percent": [4.4, -4.6], "area_angstrom2": 61.6, "formula": "B54Ge33P61Ti22", "electron_barrier_eV": 0.81, "hole_barrier_eV": 1.14, "interface_energy_J_per_m2": 1.12, "rough_electron_barriers_at_the_semiconductors_upper_and_lower_faces_from_the_field_in_its_middle_eV": [0.74, 0.88], "k_mesh": [4, 4, 1], "largest_force_eV_per_angstrom": 0.113, "relaxation_settled": true, "thickest_mixed_layer_angstrom": 1.0, "contact_atoms": 55, "contact_atoms_over_3.6_angstrom_from_the_semiconductors": 35, "structure_from_the_learned_potential": {"lattice_angstrom": [[6.409, 0.0, 0.0], [0.0, 9.614, 0.0], [-0.181, -1.725, 36.676]], "species": ["Ge", "Ge", "Ge", "Ge", "Ge", "Ge", "Ge", "Ge", "Ti", "Ti", "Ti", "Ti", "P", "Ge", "Ge", "Ti", "P", "P", "P", "P", "P", "P", "B", "B", "B", "B", "B", "B", "P", "P", "P", "P", "P", "P", "B", "B", "B", "B", "B", "B", "P", "P", "P", "P", "P", "P", "B", "B", "B", "B", "B", "B", "P", "P", "P", "P", "P", "P", "B", "B", "B", "B", "B", "B", "P", "P", "P", "P", "P", "P", "B", "B", "B", "B", "B", "B", "P", "P", "P", "P", "P", "P", "B", "B", "B", "B", "B", "B", "P", "P", "P", "P", "P", "P", "B", "B", "B", "B", "B", "B", "P", "P", "P", "P", "P", "P", "B", "B", "B", "B", "B", "B", "P", "P", "P", "P", "P", "P", "B", "B", "B", "B", "B", "B", "P", "P", "P", "P", "P", "P", "Ti", "Ti", "Ti", "Ti", "Ti", "Ge", "Ge", "Ge", "Ge", "Ge", "Ge", "Ge", "Ti", "Ti", "Ti", "Ti", "Ge", "Ge", "Ge", "Ge", "Ge", "Ge", "Ge", "Ge", "Ti", "Ti", "Ti", "Ti", "Ge", "Ge", "Ge", "Ge", "Ge", "Ge", "Ge", "Ge", "Ti", "Ti", "Ti", "Ti"], "cartesian_positions_angstrom": [[4.131, 4.688, -14.846], [0.97, 8.248, -14.852], [4.196, 9.463, -14.759], [0.781, 3.563, -14.703], [2.841, 2.362, -13.712], [-0.016, 1.169, -13.68], [6.079, 5.904, -13.481], [2.855, 7.01, -13.474], [5.073, 3.294, -12.836], [2.06, 9.542, -12.794], [1.758, 4.624, -12.434], [4.991, 8.225, -12.395], [4.147, 0.97, -12.144], [4.148, 5.367, -11.847], [0.972, 7.523, -11.775], [6.342, 1.562, -11.069], [1.692, 0.048, -10.306], [1.644, 3.266, -10.278], [4.87, 3.314, -10.259], [4.808, 9.435, -10.192], [1.546, 6.053, -10.171], [4.756, 6.697, -10.141], [0.066, 9.609, -9.115], [3.239, 3.199, -9.128], [0.048, 3.239, -9.096], [6.374, 6.35, -9.057], [3.209, 9.616, -9.066], [3.149, 6.444, -9.058], [3.237, 1.616, -7.967], [0.02, 8.002, -7.957], [0.03, 1.608, -7.949], [3.218, 4.803, -7.951], [3.153, 8.026, -7.916], [6.384, 4.79, -7.902], [4.799, 8.009, -6.824], [1.633, 1.613, -6.818], [4.823, 1.601, -6.818], [1.607, 4.81, -6.808], [4.794, 4.788, -6.784], [1.587, 8.026, -6.776], [1.608, 3.209, -5.671], [1.599, 6.41, -5.665], [1.599, 0.014, -5.665], [4.806, 3.194, -5.661], [4.809, 6.408, -5.673], [4.811, -0.002, -5.68], [3.207, 0.002, -4.538], [3.205, 3.2, -4.53], [3.206, 6.412, -4.534], [6.407, 0.004, -4.534], [6.413, 3.203, -4.534], [6.407, 6.409, -4.532], [3.205, 1.602, -3.399], [3.205, 4.807, -3.399], [3.205, 8.012, -3.399], [6.409, 1.602, -3.399], [6.409, 4.807, -3.399], [6.409, 8.012, -3.399], [4.807, 8.012, -2.266], [4.807, 1.602, -2.266], [4.807, 4.807, -2.266], [1.602, 8.012, -2.266], [1.602, 1.602, -2.266], [1.602, 4.807, -2.266], [4.807, 9.614, -1.133], [4.807, 3.205, -1.133], [4.807, 6.409, -1.133], [1.602, 9.614, -1.133], [1.602, 3.205, -1.133], [1.602, 6.409, -1.133], [0.0, 6.409, 0.0], [0.0, 0.0, 0.0], [0.0, 3.205, 0.0], [3.205, 6.409, 0.0], [3.205, 0.0, 0.0], [3.205, 3.205, 0.0], [0.0, 8.012, 1.133], [0.0, 1.602, 1.133], [0.0, 4.807, 1.133], [3.205, 8.012, 1.133], [3.205, 1.602, 1.133], [3.205, 4.807, 1.133], [1.602, 4.807, 2.266], [1.602, 8.012, 2.266], [1.602, 1.602, 2.266], [4.807, 4.807, 2.266], [4.807, 8.012, 2.266], [4.807, 1.602, 2.266], [1.602, 6.409, 3.399], [1.602, 0.0, 3.399], [1.602, 3.205, 3.399], [4.807, 6.409, 3.399], [4.807, 0.0, 3.399], [4.807, 3.205, 3.399], [3.206, 3.199, 4.536], [3.207, 6.41, 4.533], [3.206, 0.004, 4.538], [-0.002, 3.198, 4.533], [-0.002, 6.41, 4.529], [-0.002, 0.005, 4.536], [3.206, 4.805, 5.66], [3.207, 8.013, 5.669], [3.206, 1.602, 5.686], [-0.006, 4.804, 5.653], [-0.007, 8.013, 5.661], [0.0, 1.602, 5.682], [1.596, 4.798, 6.774], [1.594, 8.012, 6.786], [4.81, 4.806, 6.798], [4.81, 8.011, 6.816], [1.602, 1.608, 6.83], [4.81, 1.605, 6.831], [1.582, 6.397, 7.881], [1.597, 9.589, 7.938], [4.806, 6.398, 7.937], [1.599, 3.238, 7.943], [4.815, 3.224, 7.948], [4.814, 9.607, 7.964], [3.149, 6.401, 9.023], [3.201, 3.246, 9.072], [3.19, 9.589, 9.079], [0.03, 6.397, 9.075], [0.011, 3.238, 9.094], [0.018, 9.599, 9.111], [3.294, 1.626, 10.167], [6.356, 1.636, 10.23], [3.255, 7.955, 10.239], [6.355, 7.98, 10.285], [3.254, 4.836, 10.284], [6.357, 4.812, 10.334], [1.602, 6.391, 11.152], [1.668, 0.117, 11.256], [4.771, 6.437, 11.487], [1.688, 3.065, 11.513], [4.759, 1.525, 12.045], [3.668, 8.847, 12.844], [3.806, 3.944, 12.858], [6.328, 9.416, 13.126], [0.226, 6.788, 13.446], [2.924, 6.476, 13.52], [6.112, 3.041, 13.594], [2.472, 1.572, 13.642], [1.705, 4.169, 14.698], [1.729, 8.903, 14.816], [4.865, 5.317, 14.836], [4.789, 0.679, 14.971], [3.777, 2.959, 15.744], [3.901, 7.747, 15.696], [0.666, 1.786, 15.743], [0.619, 6.512, 15.867], [2.761, 5.36, 16.789], [2.7, 0.557, 16.885], [5.934, 4.069, 16.845], [5.977, 8.935, 16.812], [4.947, 6.51, 17.807], [4.909, 1.715, 17.852], [1.732, 2.956, 17.863], [1.732, 7.757, 17.84], [0.718, 5.329, 18.802], [0.657, 0.533, 18.865], [3.891, 4.154, 18.81], [3.889, 8.918, 18.822], [5.98, 7.737, 19.888], [5.963, 2.967, 19.907], [2.782, 6.509, 19.954], [2.738, 1.702, 19.937], [1.756, 8.904, 20.901], [1.752, 4.12, 20.922], [4.98, 5.34, 20.944], [4.912, 0.519, 20.935]]}, "structure_relaxed_in_r2scan": {"lattice_angstrom": [[6.409, 0.0, 0.0], [0.0, 9.614, 0.0], [-0.133, -1.73, 36.634]], "species": ["Ge", "Ge", "Ge", "Ge", "Ge", "Ge", "Ge", "Ge", "Ti", "Ti", "Ti", "Ti", "P", "Ge", "Ge", "Ti", "P", "P", "P", "P", "P", "P", "B", "B", "B", "B", "B", "B", "P", "P", "P", "P", "P", "P", "B", "B", "B", "B", "B", "B", "P", "P", "P", "P", "P", "P", "B", "B", "B", "B", "B", "B", "P", "P", "P", "P", "P", "P", "B", "B", "B", "B", "B", "B", "P", "P", "P", "P", "P", "P", "B", "B", "B", "B", "B", "B", "P", "P", "P", "P", "P", "P", "B", "B", "B", "B", "B", "B", "P", "P", "P", "P", "P", "P", "B", "B", "B", "B", "B", "B", "P", "P", "P", "P", "P", "P", "B", "B", "B", "B", "B", "B", "P", "P", "P", "P", "P", "P", "B", "B", "B", "B", "B", "B", "P", "P", "P", "P", "P", "P", "Ti", "Ti", "Ti", "Ti", "Ti", "Ge", "Ge", "Ge", "Ge", "Ge", "Ge", "Ge", "Ti", "Ti", "Ti", "Ti", "Ge", "Ge", "Ge", "Ge", "Ge", "Ge", "Ge", "Ge", "Ti", "Ti", "Ti", "Ti", "Ge", "Ge", "Ge", "Ge", "Ge", "Ge", "Ge", "Ge", "Ti", "Ti", "Ti", "Ti"], "cartesian_positions_angstrom": [[4.096, 4.666, -14.857], [0.906, 8.23, -14.814], [4.145, 9.446, -14.759], [0.78, 3.5, -14.733], [2.891, 2.302, -13.782], [-0.057, 1.124, -13.682], [6.048, 5.859, -13.454], [2.855, 6.996, -13.481], [5.06, 3.29, -12.847], [2.007, 9.507, -12.754], [1.73, 4.536, -12.501], [5.005, 8.236, -12.466], [4.118, 0.919, -12.108], [4.083, 5.342, -11.834], [0.946, 7.447, -11.807], [6.308, 1.592, -11.059], [1.71, 0.098, -10.292], [1.644, 3.292, -10.27], [4.866, 3.347, -10.256], [4.797, 9.423, -10.208], [1.55, 6.068, -10.149], [4.753, 6.674, -10.15], [0.07, 9.598, -9.13], [3.244, 3.223, -9.126], [0.042, 3.239, -9.094], [6.369, 6.346, -9.059], [3.219, 9.624, -9.064], [3.154, 6.445, -9.054], [3.247, 1.625, -7.97], [0.016, 7.995, -7.968], [0.03, 1.602, -7.961], [3.218, 4.813, -7.943], [3.15, 8.028, -7.92], [6.384, 4.794, -7.903], [4.8, 8.01, -6.83], [1.633, 1.61, -6.824], [4.83, 1.607, -6.817], [1.605, 4.814, -6.806], [4.797, 4.791, -6.781], [1.581, 8.026, -6.783], [1.609, 3.207, -5.676], [1.601, 6.413, -5.666], [1.6, 0.014, -5.669], [4.81, 3.196, -5.661], [4.808, 6.411, -5.673], [4.812, -0.001, -5.685], [3.208, 0.001, -4.539], [3.206, 3.199, -4.532], [3.206, 6.413, -4.534], [6.408, 0.006, -4.535], [6.416, 3.204, -4.534], [6.408, 6.41, -4.532], [3.205, 1.602, -3.399], [3.205, 4.807, -3.399], [3.205, 8.012, -3.399], [6.409, 1.602, -3.399], [6.409, 4.807, -3.399], [6.409, 8.012, -3.399], [4.807, 8.012, -2.266], [4.807, 1.602, -2.266], [4.807, 4.807, -2.266], [1.602, 8.012, -2.266], [1.602, 1.602, -2.266], [1.602, 4.807, -2.266], [4.807, 9.614, -1.133], [4.807, 3.205, -1.133], [4.807, 6.409, -1.133], [1.602, 9.614, -1.133], [1.602, 3.205, -1.133], [1.602, 6.409, -1.133], [0.0, 6.409, 0.0], [0.0, 0.0, 0.0], [0.0, 3.205, 0.0], [3.205, 6.409, 0.0], [3.205, 0.0, 0.0], [3.205, 3.205, 0.0], [0.0, 8.012, 1.133], [0.0, 1.602, 1.133], [0.0, 4.807, 1.133], [3.205, 8.012, 1.133], [3.205, 1.602, 1.133], [3.205, 4.807, 1.133], [1.602, 4.807, 2.266], [1.602, 8.012, 2.266], [1.602, 1.602, 2.266], [4.807, 4.807, 2.266], [4.807, 8.012, 2.266], [4.807, 1.602, 2.266], [1.602, 6.409, 3.399], [1.602, 0.0, 3.399], [1.602, 3.205, 3.399], [4.807, 6.409, 3.399], [4.807, 0.0, 3.399], [4.807, 3.205, 3.399], [3.208, 3.204, 4.538], [3.209, 6.412, 4.536], [3.208, 0.007, 4.542], [-0.003, 3.203, 4.535], [-0.004, 6.412, 4.532], [-0.002, 0.008, 4.539], [3.211, 4.807, 5.665], [3.21, 8.018, 5.67], [3.207, 1.609, 5.691], [-0.005, 4.806, 5.656], [-0.006, 8.018, 5.663], [0.002, 1.609, 5.689], [1.597, 4.807, 6.771], [1.596, 8.017, 6.779], [4.814, 4.813, 6.81], [4.811, 8.018, 6.82], [1.605, 1.614, 6.838], [4.812, 1.615, 6.841], [1.588, 6.404, 7.873], [1.6, 9.592, 7.945], [4.808, 6.408, 7.95], [1.602, 3.252, 7.956], [4.82, 3.233, 7.973], [4.817, 9.617, 7.972], [3.145, 6.409, 9.019], [3.205, 3.267, 9.095], [3.199, 9.595, 9.086], [0.044, 6.416, 9.064], [0.018, 3.251, 9.126], [0.015, 9.61, 9.122], [3.266, 1.636, 10.17], [6.369, 1.638, 10.254], [3.28, 7.955, 10.232], [6.347, 7.989, 10.282], [3.266, 4.862, 10.306], [6.358, 4.853, 10.328], [1.596, 6.432, 11.22], [1.692, 0.105, 11.312], [4.783, 6.464, 11.542], [1.655, 3.092, 11.556], [4.734, 1.47, 12.022], [3.656, 8.845, 12.901], [3.753, 3.914, 12.893], [6.336, 9.428, 13.139], [0.229, 6.72, 13.484], [2.908, 6.436, 13.56], [6.078, 3.051, 13.556], [2.476, 1.552, 13.655], [1.691, 4.124, 14.717], [1.712, 8.85, 14.796], [4.839, 5.263, 14.841], [4.756, 0.649, 14.976], [3.749, 2.944, 15.814], [3.852, 7.694, 15.759], [0.645, 1.726, 15.703], [0.558, 6.474, 15.905], [2.76, 5.341, 16.804], [2.704, 0.507, 16.869], [5.966, 4.037, 16.826], [5.979, 8.89, 16.784], [4.93, 6.472, 17.834], [4.909, 1.682, 17.808], [1.727, 2.92, 17.844], [1.72, 7.725, 17.851], [0.686, 5.291, 18.822], [0.641, 0.515, 18.831], [3.864, 4.112, 18.823], [3.87, 8.868, 18.837], [6.015, 7.712, 19.869], [6.0, 2.929, 19.869], [2.798, 6.459, 19.949], [2.781, 1.674, 19.886], [1.768, 8.87, 20.85], [1.763, 4.088, 20.904], [4.999, 5.302, 20.929], [4.928, 0.475, 20.915]]}}, {"contact_face": "(100)", "contact_strains_percent": [5.1, 3.6], "area_angstrom2": 41.1, "formula": "B36Ge17P41Ti11", "electron_barrier_eV": 1.19, "hole_barrier_eV": 0.75, "interface_energy_J_per_m2": 1.29, "k_mesh": [4, 4, 1], "largest_force_eV_per_angstrom": 0.101, "relaxation_settled": true, "thickest_mixed_layer_angstrom": 0.2, "contact_atoms": 28, "contact_atoms_over_3.6_angstrom_from_the_semiconductors": 16, "structure_from_the_learned_potential": {"lattice_angstrom": [[6.409, 0.0, 0.0], [0.0, 6.409, 0.0], [-2.491, 1.166, 34.605]], "species": ["Ge", "Ti", "Ge", "Ge", "Ge", "Ti", "Ge", "Ti", "Ti", "P", "P", "P", "P", "B", "B", "B", "B", "P", "P", "P", "P", "B", "B", "B", "B", "P", "P", "P", "P", "B", "B", "B", "B", "P", "P", "P", "P", "B", "B", "B", "B", "P", "P", "P", "P", "B", "B", "B", "B", "P", "P", "P", "P", "B", "B", "B", "B", "P", "P", "P", "P", "B", "B", "B", "B", "P", "P", "P", "P", "B", "B", "B", "B", "P", "P", "P", "P", "B", "B", "B", "B", "P", "P", "P", "P", "Ti", "P", "Ti", "Ge", "Ge", "Ge", "Ti", "Ge", "Ge", "Ti", "Ge", "Ge", "Ti", "Ge", "Ge", "Ti", "Ge", "Ge", "Ti", "Ge"], "cartesian_positions_angstrom": [[3.476, 1.762, -14.478], [1.258, 4.072, -14.467], [5.581, 6.139, -14.316], [6.076, 2.569, -13.142], [3.231, 5.067, -13.131], [1.39, 0.569, -13.103], [2.125, 2.926, -12.18], [5.468, 4.794, -12.05], [4.269, 1.246, -12.017], [1.572, 6.017, -10.299], [4.767, 3.153, -10.28], [4.858, 6.282, -10.166], [1.598, 3.73, -10.086], [3.2, 6.355, -9.114], [6.366, 3.235, -9.096], [0.031, 6.356, -9.058], [3.22, 3.282, -9.059], [3.174, 1.604, -8.015], [0.038, 1.599, -7.993], [6.381, 4.797, -7.885], [3.231, 4.825, -7.882], [4.807, 1.604, -6.865], [1.611, 1.598, -6.821], [1.601, 4.797, -6.784], [4.806, 4.821, -6.75], [1.601, 0.004, -5.669], [1.607, 3.191, -5.667], [4.809, 0.025, -5.668], [4.806, 3.191, -5.676], [3.208, 3.197, -4.533], [3.205, 0.007, -4.534], [6.409, 3.197, -4.536], [6.41, 0.01, -4.532], [3.205, 4.807, -3.399], [3.205, 1.602, -3.399], [6.409, 4.807, -3.399], [6.409, 1.602, -3.399], [4.807, 1.602, -2.266], [4.807, 4.807, -2.266], [1.602, 1.602, -2.266], [1.602, 4.807, -2.266], [4.807, 3.205, -1.133], [4.807, 0.0, -1.133], [1.602, 3.205, -1.133], [1.602, 0.0, -1.133], [0.0, 0.0, 0.0], [0.0, 3.205, 0.0], [3.205, 0.0, 0.0], [3.205, 3.205, 0.0], [0.0, 1.602, 1.133], [0.0, 4.807, 1.133], [3.205, 1.602, 1.133], [3.205, 4.807, 1.133], [1.602, 4.807, 2.266], [1.602, 1.602, 2.266], [4.807, 4.807, 2.266], [4.807, 1.602, 2.266], [1.602, 0.0, 3.399], [1.602, 3.205, 3.399], [4.807, 0.0, 3.399], [4.807, 3.205, 3.399], [3.216, 3.205, 4.538], [3.215, -0.0, 4.535], [-0.01, 3.206, 4.536], [-0.012, -0.001, 4.527], [3.222, 4.809, 5.675], [3.221, 1.599, 5.672], [-0.013, 4.814, 5.668], [-0.026, 1.595, 5.663], [1.59, 1.593, 6.737], [1.601, 4.809, 6.768], [4.816, 4.818, 6.85], [4.807, 1.599, 6.865], [1.576, 3.176, 7.843], [1.603, 0.017, 7.879], [4.805, 3.221, 8.005], [4.818, 6.404, 8.046], [3.113, 3.186, 9.018], [0.06, 3.192, 9.094], [3.144, 0.032, 9.11], [0.084, 0.012, 9.119], [2.665, 4.782, 10.047], [0.428, 4.801, 10.197], [3.099, 1.647, 10.253], [0.248, 1.6, 10.27], [4.95, 2.238, 11.832], [3.328, 4.197, 12.015], [1.988, 2.059, 12.663], [0.133, 4.166, 12.665], [3.993, 0.062, 12.957], [-0.018, 0.735, 13.845], [2.108, 5.092, 14.092], [4.247, 2.954, 14.275], [0.972, 2.946, 15.216], [5.207, 5.232, 15.302], [3.029, 0.92, 15.378], [2.945, 4.139, 16.541], [5.27, 1.916, 16.543], [0.961, 6.188, 16.535], [4.167, 6.151, 17.747], [2.04, 1.91, 17.799], [6.211, 4.147, 17.762], [6.237, 0.957, 18.953], [1.999, 5.142, 19.058], [4.197, 2.949, 18.982]]}, "structure_relaxed_in_r2scan": {"lattice_angstrom": [[6.409, 0.0, 0.0], [0.0, 6.409, 0.0], [-2.602, 1.153, 34.573]], "species": ["Ge", "Ti", "Ge", "Ge", "Ge", "Ti", "Ge", "Ti", "Ti", "P", "P", "P", "P", "B", "B", "B", "B", "P", "P", "P", "P", "B", "B", "B", "B", "P", "P", "P", "P", "B", "B", "B", "B", "P", "P", "P", "P", "B", "B", "B", "B", "P", "P", "P", "P", "B", "B", "B", "B", "P", "P", "P", "P", "B", "B", "B", "B", "P", "P", "P", "P", "B", "B", "B", "B", "P", "P", "P", "P", "B", "B", "B", "B", "P", "P", "P", "P", "B", "B", "B", "B", "P", "P", "P", "P", "Ti", "P", "Ti", "Ge", "Ge", "Ge", "Ti", "Ge", "Ge", "Ti", "Ge", "Ge", "Ti", "Ge", "Ge", "Ti", "Ge", "Ge", "Ti", "Ge"], "cartesian_positions_angstrom": [[3.502, 1.747, -14.491], [1.434, 4.058, -14.475], [5.724, 6.093, -14.288], [6.154, 2.554, -13.242], [3.388, 4.978, -13.056], [1.512, 0.487, -13.078], [2.03, 2.858, -12.167], [5.655, 4.774, -12.006], [4.361, 1.367, -11.989], [1.556, 6.017, -10.312], [4.759, 3.178, -10.277], [4.848, 6.279, -10.201], [1.569, 3.714, -10.08], [3.193, 6.347, -9.137], [6.35, 3.24, -9.084], [0.016, 6.368, -9.077], [3.208, 3.282, -9.07], [3.167, 1.598, -8.026], [0.024, 1.601, -7.994], [6.371, 4.811, -7.893], [3.217, 4.828, -7.892], [4.798, 1.6, -6.87], [1.602, 1.6, -6.831], [1.591, 4.803, -6.79], [4.796, 4.823, -6.759], [1.596, 0.006, -5.674], [1.602, 3.195, -5.675], [4.801, 0.024, -5.67], [4.798, 3.192, -5.682], [3.202, 3.197, -4.537], [3.2, 0.008, -4.536], [6.406, 3.196, -4.542], [6.406, 0.01, -4.536], [3.205, 4.807, -3.399], [3.205, 1.602, -3.399], [6.409, 4.807, -3.399], [6.409, 1.602, -3.399], [4.807, 1.602, -2.266], [4.807, 4.807, -2.266], [1.602, 1.602, -2.266], [1.602, 4.807, -2.266], [4.807, 3.205, -1.133], [4.807, 0.0, -1.133], [1.602, 3.205, -1.133], [1.602, 0.0, -1.133], [0.0, 0.0, 0.0], [0.0, 3.205, 0.0], [3.205, 0.0, 0.0], [3.205, 3.205, 0.0], [0.0, 1.602, 1.133], [0.0, 4.807, 1.133], [3.205, 1.602, 1.133], [3.205, 4.807, 1.133], [1.602, 4.807, 2.266], [1.602, 1.602, 2.266], [4.807, 4.807, 2.266], [4.807, 1.602, 2.266], [1.602, 0.0, 3.399], [1.602, 3.205, 3.399], [4.807, 0.0, 3.399], [4.807, 3.205, 3.399], [3.216, 3.209, 4.541], [3.216, 0.001, 4.537], [-0.01, 3.208, 4.54], [-0.011, 0.001, 4.531], [3.222, 4.814, 5.683], [3.224, 1.602, 5.674], [-0.007, 4.818, 5.676], [-0.021, 1.598, 5.669], [1.597, 1.596, 6.745], [1.606, 4.814, 6.784], [4.819, 4.823, 6.854], [4.809, 1.605, 6.867], [1.584, 3.175, 7.859], [1.607, 0.029, 7.898], [4.812, 3.23, 8.006], [4.819, 6.412, 8.045], [3.129, 3.186, 9.031], [0.064, 3.193, 9.102], [3.15, 0.046, 9.13], [0.082, 0.028, 9.124], [2.675, 4.784, 10.056], [0.412, 4.812, 10.191], [3.179, 1.657, 10.278], [0.22, 1.606, 10.288], [4.954, 2.189, 11.878], [3.323, 4.194, 12.034], [1.951, 2.061, 12.612], [0.115, 4.136, 12.703], [3.995, -0.047, 12.941], [-0.001, 0.7, 13.867], [2.06, 5.066, 14.122], [4.128, 2.983, 14.281], [0.916, 2.964, 15.223], [5.189, 5.193, 15.28], [3.045, 0.862, 15.368], [2.967, 4.087, 16.564], [5.247, 1.847, 16.518], [0.94, 6.194, 16.508], [4.13, 6.148, 17.757], [2.022, 1.877, 17.799], [6.284, 4.047, 17.733], [6.297, 0.86, 18.946], [2.002, 5.09, 19.113], [4.171, 2.922, 18.92]]}}], "notes_on_the_results": {"notes": ["in cells 1 and 2 the two interfaces together are rich in the semiconductor's anions, as the search could choose among a face's endings and add atoms; a real contact with fewer to draw on could have another barrier", "the search could add or remove atoms at the chemical potentials given, as if from a reservoir, and the interface energy includes what that gained; had the two crystals been their only source, with pure elements left over, the same cells would give 2.02 J/m², or less if those elements reacted in turn"]}, "run_times": ["structure search with the learned potential PET-MAD, 2 runs (105 to 170 atoms): 498 to 790 s each on 16 vCPUs (AMD EPYC).", "r²SCAN relaxation in our DFT code, 2 runs (105 to 170 atoms): 57 to 188 s each on 16 vCPUs (AMD EPYC).", "r²SCAN single point in our DFT code (170 atoms): 656 s on 16 vCPUs (AMD EPYC).", "r²SCAN single point in our DFT code (105 atoms): 66 s on 16 vCPUs (Intel Xeon)."]}